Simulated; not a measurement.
{"formula": "Pb2B2O5", "space_group": "P1", "property": "point defect", "of": {"defect": "N on O's site", "site": ["O", "1a", 0.305, 0.266, 0.8427]}, "method": {"name": "HSE06 supercell at one k-point, with the atoms held where r²SCAN left them after a search in PBEsol, and corrected for its size", "program": "VASP 6.6.1, with our DFT code for the band gap and the permittivities, and pydefect 0.10.1 for the correction"}, "notes": ["Charges from +3 to −1 were calculated, in a supercell of 108 atoms whose images lie 11.7 Å apart. There, at one mean-value k-point, away from Γ, VASP relaxed 16 defect structures with PBEsol, and then, with r²SCAN, the best at each charge that the defect held. A relaxation stops, often at its first step in the second functional, once it is predicted to gain under 4 meV more in the first or 8 meV in the second, and that gain is counted. One that runs out of steps may have up to 50 meV left. The size correction (after Kumagai and Oba) uses a static permittivity of 10.8 to 16.0 by axis. Of three sites it is on the one that is lowest at a charge of −1, by 0.01 and 0.07 eV in PBEsol. Its other charges were started only there, and on another site its levels may differ. Of the 15 sites that O has, only three were calculated.", "Only the nearest neighbours are listed, so longer bonds may be left out.", "The remaining notes are on the crystal's structure and ground state.", "The gap in r²SCAN is typically 20 to 30% too narrow, by our tests.", "With spin–orbit coupling a gap in r²SCAN is usually too narrow, so it needn't be nearer the real one than the gap without."], "caution": "Some of these results are doubtful; see the notes after them.", "values": {"host_band_gap_eV": 3.76, "stable_charges": [2, 1, 0, -1], "transition_levels": [{"charges": "+2/+1", "above_valence_band_eV": 0.45, "below_conduction_band_eV": 3.32}, {"charges": "+1/0", "above_valence_band_eV": 1.35, "below_conduction_band_eV": 2.41}, {"charges": "0/-1", "above_valence_band_eV": 1.64, "below_conduction_band_eV": 2.12}]}, "structure": {"cell": {"a": 6.999, "b": 7.243, "c": 7.843, "alpha": 76.39, "beta": 76.63, "gamma": 73.66}, "sites": [["Pb", "1a", 0, 0, 0], ["Pb", "1a", 0.0168, 0.0841, 0.4871], ["Pb", "1a", 0.1926, 0.5564, 0.328], ["Pb", "1a", 0.566, 0.9541, 0.8559], ["Pb", "1a", 0.6642, 0.4707, 0.6621], ["Pb", "1a", 0.7514, 0.4872, 0.1711], ["B", "1a", 0.0431, 0.6396, 0.7983], ["B", "1a", 0.1895, 0.3099, 0.6991], ["B", "1a", 0.2023, 0.3453, 0.0069], ["B", "1a", 0.4906, 0.8596, 0.3942], ["B", "1a", 0.5234, 0.1634, 0.1583], ["B", "1a", 0.53, 0.1572, 0.4825], ["O", "1a", 0.0334, 0.2586, 0.0983], ["O", "1a", 0.0455, 0.1889, 0.7305], ["O", "1a", 0.0782, 0.5215, 0.6735], ["O", "1a", 0.117, 0.562, 0.9557], ["O", "1a", 0.305, 0.266, 0.8427], ["O", "1a", 0.3255, 0.2877, 0.5236], ["O", "1a", 0.3445, 0.3235, 0.1262], ["O", "1a", 0.4699, 0.9702, 0.2272], ["O", "1a", 0.4866, 0.6675, 0.4335], ["O", "1a", 0.5153, 0.9504, 0.5223], ["O", "1a", 0.614, 0.2102, 0.2933], ["O", "1a", 0.6627, 0.1712, 0.5965], ["O", "1a", 0.6709, 0.1463, 0.9938], ["O", "1a", 0.9023, 0.4318, 0.407], ["O", "1a", 0.9314, 0.8271, 0.7695]], "relaxed_in": "r²SCAN", "starting_structure": "a calculated one from the Materials Project"}, "ground_state": {"method": "r²SCAN", "program": "our DFT code", "energy_above_hull_meV_per_atom": 0, "magnetic_order": "none"}, "notes_on_the_results": {"notes": ["VASP then ran HSE06 on four of the defect's structures and on the perfect cell, with the atoms held. Those are the states that were stable in r²SCAN or might become so, and the hybrid hasn't tested any other charge. The valence-band top is the perfect cell's highest level, moved by r²SCAN's step from its k-point to the true top, and the gap of 3.8 eV is HSE06's by our DFT code. These values leave out spin–orbit coupling, which narrows the ground state's gap by 0.14 eV.", "As the Fermi level rises through the gap, the defect's charge goes from +2 to +1, then 0, then −1. (+2/+1) lies 0.45 eV above the valence-band top and 3.32 eV below the conduction-band bottom. (+1/0) lies 1.35 eV above the valence-band top and 2.41 eV below the conduction-band bottom. (0/−1) lies 1.64 eV above the valence-band top and 2.12 eV below the conduction-band bottom.", "Counting from the valence-band top, the study from r²SCAN's energies, in the same gap, has (+2/+1) at 0.49 eV; (+1/0) at 1.16 eV; (0/−1) at 1.69 eV.", "At a charge of −1, it has 2 B at 1.50 Å, where O had 2 B at 1.47 Å. At a charge of 0, with one unpaired electron and 70% of the atoms' spin on one N, it has 2 B at 1.52 Å, where O had 2 B at 1.47 Å. At a charge of +1, it has 2 B at 1.51 to 1.55 Å and 1 O at 1.56 Å, where O had 2 B at 1.47 Å, and lies 0.3 Å off the site. At a charge of +2, with one unpaired electron and 78% of the atoms' spin on one N and one O, it has 1 O at 1.40 Å and 2 B at 1.52 to 1.60 Å, where O had 2 B at 1.47 Å, and lies 0.3 Å off the site, and one O atom has moved 0.8 Å towards the defect's site.", "At a charge of +2, HSE06 leaves a force of 1.1 eV/Å, net of any in the perfect cell, on an atom, so that state might gain up to some tenths of an eV by relaxing.", "In the study in r²SCAN, the last hole at a charge of +2 is bound hardly more deeply, if at all, than one that traps itself in the perfect crystal, which gains 0.64 eV with its self-interaction avoided. So it may belong or pass to the host, and that charge may not be stable. In such a compound of Pb, HSE06's gap may be too wide as well as too narrow, and the levels' depths err with it."], "on_the_method": {"known_error": "Only two deep acceptors' levels were checked, which were 0.06 and 0.13 eV deeper than measured."}}, "run_times": {"this_property": ["Our DFT code, r²SCAN single point (27 atoms, 36 k-points): 12 s on 16 vCPUs (AMD EPYC).", "Our DFT code, HSE06 single point with band energies (27 atoms, 18 k-points, bands at 4 k-points): 3.3 min on 16 vCPUs (AMD EPYC).", "Our DFT code, r²SCAN single point with band energies (27 atoms, 60 k-points, bands at 4 k-points): 17 s on 16 vCPUs (AMD EPYC).", "Our DFT code, r²SCAN DFPT Γ-point phonons, permittivity and Born charges with their ground state (27 atoms, 36 k-points, further k-points of its own for the field's response): 1.8 min on 16 vCPUs (AMD EPYC).", "pydefect, finite-size charge corrections, 20 runs: 2 to 3 s each on 4 vCPUs, summing to 51 s.", "Its runs, timed or not, include those on the perfect crystal, and the semilocal search for the defect's structures."]}}